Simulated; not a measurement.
{"formula": "MgCl2·6H2O", "space_group": "C2/m", "property": "Bader charges", "method": {"name": "r²SCAN+rVV10, with Bader's analysis of the density", "program": "our DFT code", "known_error": "In our tests on over 100 crystals, our DFT code's and VASP's mean charges of an element differed by 0.01 e in the median, and by about 0.3 e at most, in perchlorates, where our DFT code's match a calculation with all the electrons."}, "notes": ["A Bader charge is not an oxidation state: in a salt it's usually smaller, and in an alloy it also counts how the atoms share the space.", "Our own script averages the atoms' charges, and gives any maximum of the density on a bond between two like atoms of a non-metal or metalloid to those atoms.", "The remaining notes are on the crystal's structure and ground state.", "In a crystal of molecules, the gap in r²SCAN+rVV10 was typically 35 to 45% narrower than by G₀W₀ in our tests."], "values": {"mean_charges_e": {"Mg": 1.79, "O": -1.28, "H": 0.62, "Cl": -0.76}, "mean_basin_volumes_Å3": {"Mg": 4.6, "O": 18.0, "H": 2.2, "Cl": 31.1}}, "structure": {"cell": {"a": 9.791, "b": 6.789, "c": 6.079, "beta": 93.02}, "sites": [["Mg", "2a", 0, 0, 0], ["O", "4i", 0.201, 0, 0.1098], ["O", "8j", 0.0455, 0.2178, 0.78], ["H", "4i", 0.2395, 0, 0.2609], ["H", "4i", 0.2761, 0, 0.0128], ["H", "8j", 0.0232, 0.307, 0.2862], ["H", "8j", 0.1192, 0.2053, 0.6804], ["Cl", "4i", 0.3121, 0, 0.6065]], "relaxed_in": "r²SCAN+rVV10", "starting_structure": "a measured one from the Crystallography Open Database"}, "ground_state": {"method": "r²SCAN+rVV10", "program": "our DFT code", "energy_above_hull_meV_per_atom": 1, "magnetic_order": "none"}, "run_times": {"this_property": ["Our DFT code, r²SCAN+rVV10 single point with Bader charges (21 atoms, 192 k-points): 10 s on 16 vCPUs (AMD EPYC)."]}}